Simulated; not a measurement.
{"film": "amorphous In–Zn oxide (In:Zn = 1:2)", "defect": "one added H", "method": "Plane-wave PAW DFT in VASP 6.6.1, with the potentials In_d, Ga_d_GW, Zn, O and H, at 450 eV, in a periodic amorphous cell of about 72 metal atoms, made self-consistent at the one k-point (¼, ¼, ¼). Each run begins with a rough one in PBEsol, which in a charged cell gives a BRMIX warning, as it starts from neutral atoms. Every run is a single point at a structure that r²SCAN relaxed in our DFT code, in a cell that a learned potential had quenched. A defect's structure is a minimum from a search about one site. It needn't be the lowest there, nor its charge the stable one. The cell has one defect for about 100 O, and a uniform background cancels any charge. Its O are matched to the perfect film's by the least movement, which also names any vacant site, and a distance from the defect is from the nearest of that site and its H. The O K edge is the absorption of X-rays by one O's 1s electron, in the dipole approximation, as the mean of three polarisations. The cell is made self-consistent, without spin, with a whole 1s electron or half of one taken from that O and from the cell, in the meta-GGA r²SCAN or LAK. With that density held, the empty levels are found at four special k-points. A line's energy is its level, plus the cost in total energy of the whole hole in the same functional, plus one constant for each method, which puts crystalline ZnO's highest peak at 537.6 eV, the median of seven published spectra, which span 1.1 eV. Lines are Gaussians, 1 eV wide at half height, and there are no vibrations or excitations of a second electron. Everything is for 528 to 548 eV. The edge is where the cross-section first reaches 0.25 Mb, the mean energy is weighted by it, and a peak is a maximum that stands out by 3% of the highest. An initial-state shift is the depth of r²SCAN's 1s level with no hole, less the mean in the perfect cell. For that, the levels of the half of the atoms that lie furthest from the defect are aligned with the perfect cell's. The O is the hydroxyl's, or at a vacancy the one within 4 Å whose level the vacancy changes most, up or down. It's compared with the O at the same site of the perfect film. A film's spectrum would be the mean over all its O. The initial-state shifts aren't corrected for the charged defect's periodic images or background. In, Ga and Zn count as bonded to O within 2.65, 2.35 and 2.5 Å, and to H within 2.45, 2.2 and 2.25, and H to O within 1.3.", "film's_making": "The film is modelled by 7 cubic, periodic and stoichiometric cells of 156 atoms, with no surface and no hydrogen of their own. A learned potential cooled each from a melt, at 10 K/ps from 1,900 to 700 K, at no pressure. 1 more of this film's cells was dropped for beginning to crystallise. r²SCAN relaxed the cells to zero pressure, though a cube keeps a shear stress of about 1 GPa, and aged them: it put a vacancy (neutral, and +2) or a proton at each O, or a hydride beside each metal atom, relaxed, undid that and relaxed again, and kept any form that was over 0.04 eV lower with no O–O or metal–metal bond. A wider search can still find lower ones. A sputtered or ALD film isn't made so, and its structure may differ.", "known_errors": "At three sites in r²SCAN with a whole hole, a 3×3×3 mesh in place of the four k-points changed the cross-section by 1% on average, and moved the edge and peaks by at most 0.1 eV, though a faint peak can come or go. No larger cell was tried, and no second code has repeated a spectrum.", "lab_check": "Six measured peaks of crystalline β-Ga₂O₃, In₂O₃ and Mg(OH)₂ were compared with our nearest ones. On the scale that we had fixed beforehand, from the highest peaks of ZnO and MgO, r²SCAN's with a whole hole were 1.0 eV off on average, or 30% of the peaks' spacing, which misses our bar of 15%. That matched different peaks of MgO, so after seeing the spectra we set the scale here on ZnO alone. On it the miss is 0.5 eV (15%) with a whole hole in either functional, which is no fresh test. Half a hole does as well on the oxides, but gives no separate first peak in the hydroxide. The heights weren't checked, and we found no measured spectrum of a film like these or of a defect.", "series": "O K edges: added H atoms in amorphous In–Zn oxide (In:Zn = 1:2)", "cell": {"name": "cell 6, site 117", "atoms_with_no_defect": "In24 Zn48 O84", "side_Å": 12.61, "film's_density_g/cm³": 6.17}, "charge": "+1", "hydrogen_is": "a hydroxyl", "atoms_within_4_Å_of_the_defect_or_described_below,_by_their_numbers_in_this_cell,_xyz_in_Å": "H 156: 0.00 0.00 0.00; O 110: -0.26 -0.45 -0.83; O 137: 0.09 -0.12 1.81; O 73: 2.17 0.79 -0.26; Zn 65: -1.03 -1.63 1.33; O 82: -1.73 1.85 -0.10; In 15: 1.29 0.08 -2.17; In 6: -2.36 -0.10 -1.12; In 13: -0.80 1.75 2.01; In 5: 2.15 -0.32 1.87; O 105: -2.85 -1.11 0.78; O 117: 0.73 2.32 -2.16; O 102: -0.43 -3.28 0.29; In 17: 1.65 2.97 -0.37; Zn 53: -1.21 2.57 -1.90; O 128: 0.97 -2.16 -2.48; O 111: 2.61 -2.19 0.82; O 154: 0.66 3.07 1.59; In 4: 1.47 -3.14 -0.68; O 98: -1.93 1.06 -2.94; O 114: -2.35 -2.09 -2.06", "O": "atom 110", "is": "a hydroxyl's O", "neighbours_(and_how_many_O_each_metal_has)": "In at 2.12 Å (6 O), In at 2.14 Å (6 O); H at 0.978 Å", "from_the_defect_Å": 0.98, "in_the_perfect_film": "In at 2.12 Å (6 O), In at 2.18 Å (6 O), Zn at 2.20 Å (5 O), In at 2.28 Å (5 O)", "moved_from_there_Å": 0.38, "initial-state_shift_in_r²SCAN_eV": 0.19, "of_which_the_change_from_the_perfect_film_eV": 0.72, "absorption_in_the_perfect_film": {"cross-section_in_Mb_at_every_0.5_eV_from_528_eV": {"r²SCAN, whole hole": "0.00 0.00 0.00 0.01 0.02 0.07 0.18 0.36 0.63 0.95 0.97 0.75 0.60 0.59 0.61 0.64 0.65 0.64 0.61 0.60 0.60 0.65 0.67 0.66 0.69 0.76 0.71 0.59 0.47 0.37 0.31 0.31 0.30 0.30 0.34 0.39 0.41 0.37 0.34 0.35 0.34", "r²SCAN, half a hole": "0.00 0.00 0.01 0.03 0.07 0.14 0.25 0.40 0.71 1.01 1.02 0.82 0.67 0.64 0.69 0.79 0.81 0.74 0.67 0.66 0.71 0.76 0.77 0.81 0.91 0.95 0.89 0.74 0.56 0.45 0.40 0.37 0.35 0.38 0.44 0.47 0.45 0.42 0.42 0.41 0.37", "LAK, whole hole": "0.00 0.00 0.00 0.01 0.03 0.08 0.18 0.36 0.63 0.94 0.94 0.72 0.58 0.57 0.60 0.62 0.64 0.61 0.59 0.58 0.57 0.62 0.65 0.63 0.66 0.72 0.70 0.58 0.46 0.36 0.31 0.30 0.30 0.30 0.34 0.39 0.40 0.36 0.33 0.34 0.34"}, "peaks_in_eV_(and_Mb)": {"r²SCAN, whole hole": "532.7 (1.02), 536.0 (0.65), 540.6 (0.76), 545.9 (0.41)", "r²SCAN, half a hole": "532.7 (1.05), 535.8 (0.81), 540.4 (0.95), 545.5 (0.47)", "LAK, whole hole": "532.7 (0.99), 535.9 (0.64), 540.6 (0.73), 545.9 (0.40)"}, "edge_eV": {"r²SCAN, whole hole": 531.22, "r²SCAN, half a hole": 531.02, "LAK, whole hole": 531.21}, "mean_energy_eV": {"r²SCAN, whole hole": 538.39, "r²SCAN, half a hole": 538.49, "LAK, whole hole": 538.39}}, "absorption_with_the_defect": {"cross-section_in_Mb_at_every_0.5_eV_from_528_eV": {"r²SCAN, whole hole": "0.00 0.00 0.00 0.00 0.00 0.00 0.00 0.01 0.04 0.11 0.23 0.39 0.58 0.68 0.62 0.64 0.85 0.96 0.92 0.98 0.99 0.95 0.98 1.00 1.06 0.95 0.76 0.65 0.58 0.52 0.47 0.42 0.35 0.30 0.28 0.28 0.30 0.32 0.33 0.34 0.34", "r²SCAN, half a hole": "0.00 0.00 0.00 0.00 0.00 0.00 0.02 0.04 0.08 0.15 0.25 0.40 0.56 0.62 0.58 0.54 0.55 0.60 0.67 0.80 0.89 0.89 0.88 1.03 1.34 1.44 1.28 1.08 0.91 0.78 0.66 0.55 0.45 0.39 0.36 0.36 0.39 0.40 0.39 0.39 0.39", "LAK, whole hole": "0.00 0.00 0.00 0.00 0.00 0.00 0.00 0.01 0.04 0.09 0.19 0.34 0.53 0.67 0.65 0.64 0.85 1.01 0.94 0.97 0.96 0.91 0.94 0.94 0.98 0.95 0.77 0.64 0.58 0.53 0.47 0.43 0.37 0.31 0.29 0.28 0.29 0.32 0.33 0.33 0.33"}, "peaks_in_eV_(and_Mb)": {"r²SCAN, whole hole": "534.5 (0.68), 536.4 (0.96), 537.7 (1.00), 540.0 (1.06)", "r²SCAN, half a hole": "534.5 (0.62), 540.4 (1.44)", "LAK, whole hole": "534.6 (0.68), 536.5 (1.01), 537.7 (0.98), 540.2 (0.99)"}, "edge_eV": {"r²SCAN, whole hole": 533.08, "r²SCAN, half a hole": 533.01, "LAK, whole hole": 533.22}, "mean_energy_eV": {"r²SCAN, whole hole": 539.37, "r²SCAN, half a hole": 539.97, "LAK, whole hole": 539.41}}, "change_from_the_perfect_film_eV": {"edge": {"r²SCAN, whole hole": 1.86, "r²SCAN, half a hole": 2.0, "LAK, whole hole": 2.01}, "mean energy": {"r²SCAN, whole hole": 0.98, "r²SCAN, half a hole": 1.48, "LAK, whole hole": 1.02}}, "run_times": ["r²SCAN ground state, with core levels and field gradients, in VASP, 2 runs (156 to 157 atoms): 397 to 733 s each on 16 vCPUs (AMD EPYC).", "r²SCAN single point with a core hole, and its absorption at that density, in VASP, 2 runs (156 to 157 atoms): 1,458 to 1,592 s each on 16 vCPUs (AMD EPYC).", "r²SCAN single point with half a core hole, and its absorption at that density, in VASP, 2 runs (156 to 157 atoms): 1,297 to 1,614 s each on 16 vCPUs (AMD EPYC, Intel Xeon).", "LAK single point with a core hole, and its absorption at that density, in VASP, 2 runs (156 to 157 atoms): 1,597 to 1,754 s each on 16 vCPUs (AMD EPYC, Intel Xeon).", "LAK ground state, with core levels and field gradients, in VASP, 2 runs (156 to 157 atoms): 445 to 451 s each on 16 vCPUs (AMD EPYC, Intel Xeon)."]}